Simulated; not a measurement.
{"formula": "Y6IrBr10", "space_group": "P-1", "property": "relaxed structure and formation energy", "method": {"name": "r²SCAN+rVV10", "program": "dft", "known_error": "On compounds with a large volume per atom in our tests, it missed measured formation enthalpies by 0.06 eV per atom and volumes by 1.7% on average. Its competing phases and elements may have used any of our builds. Put on one zero, their energies agreed within 0.13 meV per atom in nine of ten, but about one magnetic run in fifty ended in another state."}, "notes": ["A learned potential took the relaxation's first steps, and DFT finished it. No distortion of lower symmetry was looked for, except any that an order of spins or orbitals brings, so the crystal may be unstable against one.", "The values with spin–orbit coupling rest on a further run, with no atom moved and the spins started along c. All the others leave it out.", "The hull is built from a list of measured and predicted phases of these elements, in the same method. Most of those were relaxed by a learned potential and then loosely by DFT, which in a few left the potential's cell as it was.", "In our tests the cohesive energies of 22 transition metals missed by 0.4 eV per atom on average, and a compound carries its elements' errors in proportion.", "A label such as Y1 counts that element's sites, in the structure's order.", "The formation energy is relative to hcp Y (ferromagnetic in r²SCAN+rVV10, unlike the real metal; the moments lower that metal by about 40 meV per Y atom), fcc Ir and solid Br₂.", "Our list of phases has no other structure of this formula, so none was compared.", "Its two gaps alone don't show whether spin–orbit coupling has inverted the bands.", "r²SCAN+rVV10 can choose the wrong magnetic order, or give one to a crystal that really has none."], "caution": "Some of these results are doubtful; see the notes after them.", "values": {"formation_energy_eV_per_atom": -1.866, "energy_above_hull_meV_per_atom": 0, "cohesive_energy_eV_per_atom": 4.72, "band_gap_eV": 0.13, "gap_is_direct": false, "least_direct_gap_eV": 0.19, "density_g_per_cm3": 4.82, "volume_Å3_per_atom": 30.89, "magnetic_order": "ferromagnetic", "kind_of_order_is_decided_in_this_method": false, "net_moment_μB_per_formula_unit": 1.0, "formation_energy_with_spin_orbit_eV_per_atom": -1.864, "band_gap_with_spin_orbit_eV": 0.08, "dimensions_of_bonding": 3, "is_polar": false, "nearest_neighbours_Å": {"Y–Ir": 2.62, "Y–Br": 2.79}, "neighbours": {"Y1 and Y3": "1 Ir at 2.62 to 2.72 Å, 5 Br at 2.79 to 3.01 Å and 4 Y at 3.68 to 3.88 Å", "Y2": "1 Ir at 2.70 Å and 5 Br at 2.90 to 2.98 Å", "Ir": "6 Y (2 at 2.62, 2 at 2.70 and 2 at 2.72 Å) [octahedron]", "Br1, Br2 and Br3": "3 Y at 2.90 to 3.00 Å", "Br4": "2 Y at 2.79 and 2.83 Å (82° apart)", "Br5": "4 Y (1 at 2.98, 2 at 3.00 and 1 at 3.01 Å)"}, "lowest_mixture_of_other_formulas": [{"formula": "Y2Br5", "space_group": "P2_1/m", "share_of_atoms": 0.412, "formation_energy_eV_per_atom": -2.055, "structure_is_by_analogy": true}, {"formula": "Y3IrBr3", "space_group": "P2_1/m", "share_of_atoms": 0.412, "formation_energy_eV_per_atom": -1.582, "structure_is_by_analogy": true}, {"formula": "YBr2", "space_group": "P6_3/mmc", "share_of_atoms": 0.176, "formation_energy_eV_per_atom": -1.941, "structure_is_by_analogy": true}], "energy_above_that_mixture_meV_per_atom": -25}, "structure": {"cell": {"a": 7.25, "b": 9.001, "c": 9.109, "alpha": 108.83, "beta": 97.27, "gamma": 106.09}, "sites": [["Y", "2i", 0.026, 0.7004, 0.9074], ["Y", "2i", 0.1253, 0.0447, 0.7457], ["Y", "2i", 0.3747, 0.1433, 0.1844], ["Ir", "1a", 0, 0, 0], ["Br", "2i", 0.0901, 0.3728, 0.8216], ["Br", "2i", 0.1998, 0.7304, 0.6399], ["Br", "2i", 0.2663, 0.0885, 0.4649], ["Br", "2i", 0.3665, 0.4684, 0.279], ["Br", "2i", 0.4483, 0.8169, 0.0877]], "relaxed_in": "r²SCAN+rVV10", "before_relaxation": {"source": "a guess, made by putting other elements into another crystal's structure, and relaxing or resizing it with learned potentials", "space_group": "P-1", "cell": {"a": 7.349, "b": 9.132, "c": 9.205, "alpha": 108.19, "beta": 96.92, "gamma": 105.55}, "sites": [["Y", "2i", 0.0301, 0.701, 0.9041], ["Y", "2i", 0.1279, 0.0492, 0.7519], ["Y", "2i", 0.3621, 0.1405, 0.1835], ["Ir", "1a", 0, 0, 0], ["Br", "2i", 0.0906, 0.3748, 0.8301], ["Br", "2i", 0.2182, 0.7436, 0.6503], ["Br", "2i", 0.2515, 0.0862, 0.4606], ["Br", "2i", 0.3506, 0.4605, 0.2822], ["Br", "2i", 0.4538, 0.8228, 0.0836]]}}, "notes_on_the_results": {"notes": ["No state with opposed spins was obtained to compare with parallel ones, so the kind of order isn't decided.", "Through its 5 Br, Y1 shares edges with 2 Y, and corners with 6 Y (Y–Br–Y 80 to 176°). Through its 5 Br, Y2 shares edges with 2 Y, and corners with 7 Y (Y–Br–Y 80 to 176°). Through its 5 Br, Y3 shares edges with 3 Y, and corners with 5 Y (Y–Br–Y 80 to 175°). That count leaves out Ir.", "The band gap is indirect, from a point near k = (0.43, −0.12, 0) to a point near k = (0.06, 0.19, 0.03). Both edges of the gap belong to the minority spin. The least direct gap within one spin lies at a point near k = (0.31, −0.14, 0). Here k is in the reciprocal axes of the conventional cell.", "In r²SCAN+rVV10, a gap as narrow as this crystal's is often half the real one, or less."]}, "run_times": {"relaxation_and_ground_state": ["The learned potential PET-MAD, first guess at the structure, which DFT may not use (17 atoms): 14 s on 4 vCPUs (AMD EPYC).", "r²SCAN+rVV10 single point, 16 runs: from 9 s (17 atoms, 36 k-points, light settings) to 79 s (17 atoms, 80 k-points, spin-polarised) on 16 vCPUs (Intel Xeon), summing to 8.1 min.", "r²SCAN+rVV10 relaxation, 3 runs (17 atoms): from 22 s (80 k-points, 2 steps) to 2.6 min (80 k-points, spin-polarised, 7 steps) on 16 vCPUs (Intel Xeon), summing to 3.4 min.", "r²SCAN+rVV10 single point with band energies, 4 runs (17 atoms, spin-polarised): from 37 s (36 k-points, bands at 21 k-points) to 73 s (80 k-points, bands at 157 k-points) on 16 vCPUs (Intel Xeon), summing to 3.7 min.", "r²SCAN+rVV10+SOC single point with band energies, 2 runs (17 atoms, 36 k-points): 93 s (with a search for the band edges over many further k-points) and 1.9 min (bands at 21 k-points) on 16 vCPUs (Intel Xeon).", "Together these used 5.0 vCPU-hours."]}}